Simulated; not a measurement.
{"formula": "CaBi2Ta2O9", "space_group": "Cmc2_1", "property": "point defect", "of": {"defect": "N on O's site", "site": ["O", "8b", 0.0858, 0.4483, 0.1515]}, "method": {"name": "DD-RSH-CAM supercell at one k-point, with the atoms held where r²SCAN left them after a search in PBEsol, and corrected for its size", "program": "VASP 6.6.1, with our DFT code for the band gap and the permittivities, and pydefect 0.10.1 for the correction", "known_error": "Four deep acceptors' levels were 0.4 to 1.2 eV deeper than measured."}, "notes": ["Only the nearest neighbours are listed, so longer bonds may be left out.", "The remaining notes are on the crystal's structure and ground state.", "With spin–orbit coupling a gap in r²SCAN is usually too narrow, so it needn't be nearer the real one than the gap without."], "caution": "Some of these results are doubtful; see the notes after them.", "structure": {"cell": {"a": 25.101, "b": 5.435, "c": 5.491}, "sites": [["Ca", "4a", 0, 0.2447, 0], ["Bi", "8b", 0.1989, 0.2213, 0.0418], ["Ta", "8b", 0.0815, 0.2525, 0.4659], ["O", "4a", 0, 0.3274, 0.4297], ["O", "8b", 0.0615, 0.0371, 0.7342], ["O", "8b", 0.0858, 0.4483, 0.1515], ["O", "8b", 0.1543, 0.1722, 0.4522], ["O", "8b", 0.251, 0.484, 0.2635]], "relaxed_in": "r²SCAN", "starting_structure": "a measured one from the Crystallography Open Database"}, "values": {"host_band_gap_eV": 5.0, "stable_charges": null, "transition_levels": [{"charges": "+3/+2", "above_valence_band_eV": 0.71, "below_conduction_band_eV": 4.29}, {"charges": "+2/-1", "above_valence_band_eV": null, "below_conduction_band_eV": null}]}, "ground_state": {"method": "r²SCAN", "program": "our DFT code", "energy_above_hull_meV_per_atom": 0, "magnetic_order": "none"}, "notes_on_the_results": {"notes": ["Charges from +3 to −1 were calculated, in a supercell of 112 atoms whose images lie 11.0 Å apart. There, at one mean-value k-point, away from Γ, VASP relaxed 20 defect structures with PBEsol, and then, with r²SCAN, the best at each charge that the defect held. A relaxation stops, often at its first step in the second functional, once it is predicted to gain under 4 meV more in the first or 8 meV in the second, and that gain is counted. One that runs out of steps may have up to 50 meV left. The size correction (after Kumagai and Oba) uses a static permittivity of 55 to 68 by axis. Of three sites it is on the one that is lowest at a charge of −1, by 0.06 and 0.37 eV in PBEsol. Its other charges were started only there, and on another site its levels may differ. Of the five sites that O has, only three were calculated.", "VASP then ran DD-RSH-CAM on five of the defect's structures and on the perfect cell, with the atoms held. Those are the states that were stable in r²SCAN or might become so, and the hybrid hasn't tested any other charge. The valence-band top is the perfect cell's highest level, moved by r²SCAN's step from its k-point to the true top, and the gap of 5.0 eV is DD-RSH-CAM's by our DFT code. These values leave out spin–orbit coupling, which narrows the ground state's gap by 0.15 eV. DD-RSH-CAM's share of exact exchange falls from 100% at short range to 19% at long range, which is the inverse of the crystal's electronic permittivity, and is half way between at 0.3 Å. Where a band edge is made of d levels whose shell isn't full, DD-RSH-CAM's gap can be far too wide: by 1 to 3 eV in the monoxides from MnO to NiO (Liu et al., 2020, J. Phys.: Condens. Matter 32, 015502). In our tests it is 0.7 eV too wide in TiO₂, whose shell is empty, and in LiCoO₂, whose cobalt has no moment, it is 6.5 eV where HSE06 gives 4.2.", "The study in r²SCAN has these doubts. The closed shell at a charge of +1 came out unstable beside a stable open one, from whose structure it wasn't started. So a lower form or spin of it may have been missed, and its energy and levels aren't settled. The hybrid ran only on its structures, so a level beside a charge of +1 isn't settled here either.", "As the Fermi level rises through the gap, the defect's charge seems to go from +3 to +2, then −1. (+3/+2) lies 0.71 eV above the valence-band top and 4.29 eV below the conduction-band bottom. (+2/−1) isn't settled, and came out 2.09 eV above the valence-band top and 2.91 eV below the conduction-band bottom. It takes more than one electron at once (negative U), and there the charge +1 lies 0.25 eV higher and 0 lies 0.21 eV higher.", "Counting from the valence-band top, the study from r²SCAN's energies, in HSE06's gap of 4.3 eV, has (+3/+2) at 0.45 eV; (+2/−1) at 1.46 eV. That puts (+3/+2) 3.80 eV and (+2/−1) 2.79 eV below HSE06's conduction-band bottom. Not all of that study's levels are settled.", "At a charge of −1, it has 2 Ta at 1.90 to 1.95 Å, where O had 2 Ta at 1.92 to 2.03 Å. At a charge of +2, with one unpaired electron and 63% of the atoms' spin on one N, it has 1 O at 1.38 Å and 1 Ta at 2.10 Å, where O had 2 Ta at 1.92 to 2.03 Å (of which 1 Ta is now 2.19 Å away), and lies 0.5 Å off the site, and one O atom has moved 1.0 Å towards the defect's site. At a charge of +3, it has 1 O at 1.29 Å and 1 Ta at 2.15 Å, where O had 2 Ta at 1.92 to 2.03 Å (of which 1 Ta is now 2.26 Å away), and lies 0.5 Å off the site, and one O atom has moved 1.1 Å towards the defect's site.", "At a charge of +3, DD-RSH-CAM leaves a force of 2.9 eV/Å, net of any in the perfect cell, on an atom, so that state might gain up to some tenths of an eV by relaxing.", "In the study in r²SCAN, the last hole at a charge of +3 is bound hardly more deeply, if at all, than one that traps itself in the perfect crystal, which gains 0.53 eV with its self-interaction avoided. So it may belong or pass to the host, and that charge may not be stable.", "The remaining notes are on the crystal's structure and ground state.", "Learned potentials relaxed some other structures of this formula and put them higher, and DFT didn't calculate them, so one may still be lower.", "Without spin–orbit coupling, a wide gap in r²SCAN of an oxide of Bi is typically within about 10% of the measured edge of absorption."]}, "run_times": {"this_property": ["Our DFT code, r²SCAN DFPT permittivity and Born charges with their ground state (28 atoms, 36 k-points, further k-points of its own for the field's response): 3.2 min on 4 vCPUs (Intel Xeon Platinum 8488C).", "Our DFT code, RPA@r²SCAN dielectric matrix at one q-point with its ground state (28 atoms, 4 k-points, 1,562 empty bands, 150 eV screening cutoff): 82 s on 16 vCPUs (AMD EPYC).", "Our DFT code, DD-RSH-CAM single point (28 atoms, 20 k-points): 2.2 min on 16 vCPUs (AMD EPYC).", "Our DFT code, DD-RSH-CAM's screened stand-in single point with band energies (28 atoms, 20 k-points, bands at 2 k-points): 2.9 min on 16 vCPUs (AMD EPYC).", "Our DFT code, r²SCAN single point (28 atoms, 36 k-points): 22 s on 4 vCPUs (AMD EPYC).", "Our DFT code, HSE06 single point with band energies (28 atoms, 20 k-points, bands at 2 k-points): 2.3 min on 16 vCPUs (AMD EPYC).", "Our DFT code, r²SCAN single point with band energies (28 atoms, 72 k-points, bands at 4 k-points): 21 s on 16 vCPUs (AMD EPYC).", "Our DFT code, r²SCAN DFPT Γ-point phonons, permittivity and Born charges with their ground state (28 atoms, 36 k-points, further k-points of its own for the field's response): 5.5 min on 4 vCPUs (Intel Xeon 6975P-C).", "Our DFT code, r²SCAN DFPT Γ-point phonons with their ground state (28 atoms, 100 k-points): 2.7 min on 16 vCPUs (AMD EPYC).", "pydefect, finite-size charge corrections, 25 runs: 2 to 3 s each on 4 vCPUs (AMD EPYC), summing to 52 s.", "Its runs, timed or not, include those on the perfect crystal, and the semilocal search for the defect's structures."]}}